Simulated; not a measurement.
{"formula": "Sr5Pd", "space_group": "Pmma", "property": "magnetic moments under pressure", "method": {"name": "r²SCAN, from cells of slightly less and more volume with the shape and atoms relaxed, at 0 K", "program": "dft", "known_error": "In our tests of r²SCAN on three strongly magnetic metals, the net moment's fall with pressure was within 12% of the measured one in two of them, but three times too small in YFe₂, and in 29 crystals whose d ln m/d ln V was 1 or more, another meta-GGA found no magnetic order in half, and typically differed by a factor of two in the rest."}, "caution": "Some of these results are doubtful; see the notes after them.", "values": {"log_moment_slope_with_log_volume": 0.31, "hydrostatic_bulk_modulus_GPa": 14.7}, "structure": {"cell": {"a": 11.762, "b": 4.517, "c": 10.226}, "sites": [["Sr", "2a", 0, 0, 0], ["Sr", "2e", 0.25, 0, 0.3864], ["Sr", "2f", 0.25, 0.5, 0.0396], ["Sr", "4j", 0.0834, 0.5, 0.6904], ["Pd", "2e", 0.25, 0, 0.8271]], "relaxed_in": "r²SCAN", "starting_structure": "a calculated one from the Alexandria database"}, "ground_state": {"method": "r²SCAN", "program": "dft", "energy_above_hull_meV_per_atom": 47, "magnetic_order": "ferromagnetic", "kind_of_order_is_decided_in_this_method": false}, "notes_on_the_results": {"notes": ["With 2% less and more volume (steps of 0.02 in ln V), and the shape and atoms relaxed, in the same magnetic order, the pressure changes by +0.31 and −0.28 GPa, which is a bulk modulus of 14.7 GPa. Each 1% of volume changes a by 0.39%, b by 0.15% and c by 0.46%.", "The integral of the spin density's size, which is 0.22 μB per atom, changes by −0.67% when squeezed and by +0.58% when stretched, so d ln m/d ln V is 0.31. The net moment changes by +0.014 and −0.013 μB per formula unit.", "Its elastic constants didn't settle whether the structure is mechanically stable, and these results are for it with its symmetry kept.", "The remaining notes are on the crystal's structure and ground state.", "The magnetic order is undecided, since a rougher run with opposed spins, which are slight within the atomic spheres, ended near or below parallel spins and wasn't followed up. DFT often gives a metal weak moments that the real one lacks, so this one's may not be real."]}, "run_times": {"this_property": ["r²SCAN relaxation in a fixed cell, 8 runs (12 atoms, 192 k-points, spin-polarised): from 1.7 min (1 step) to 4.9 min (3 steps) on 16 vCPUs (Intel Xeon), summing to 24 min."]}}